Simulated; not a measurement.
{"formula": "AlTiO3", "space_group": "P1", "property": "Bader charges", "method": {"name": "r²SCAN+U (U = 1.4 eV on Ti), with Bader's analysis of the density", "program": "our DFT code", "known_error": "In our tests on over 100 crystals, our DFT code's and VASP's mean charges of an element differed by 0.01 e in the median, and by about 0.3 e at most, in perchlorates, where our DFT code's match a calculation with all the electrons."}, "notes": ["A Bader charge is not an oxidation state: in a salt it's usually smaller, and in an alloy it also counts how the atoms share the space.", "Our own script averages the atoms' charges, and gives any maximum of the density on a bond between two like atoms of a non-metal or metalloid to those atoms.", "The remaining notes are on the crystal's structure and ground state.", "The crystal's structure is within 0.1 Å of space group P-1.", "r²SCAN+U can choose the wrong magnetic order, or give one to a crystal that really has none.", "A U can give moments to a compound with one d electron that really has none, as it does the metal SrVO₃, and VO₂, whose ions really pair.", "With a U, an order of the d orbitals can distort a crystal far more than it really does."], "structure": {"cell": {"a": 4.926, "b": 4.933, "c": 5.328, "alpha": 63.46, "beta": 63.83, "gamma": 60.21}, "sites": [["Al", "1a", 0, 0, 0], ["Al", "1a", 0.304, 0.3042, 0.0909], ["Ti", "1a", 0.5147, 0.501, 0.4852], ["Ti", "1a", 0.7854, 0.8113, 0.6062], ["O", "1a", 0.1071, 0.706, 0.8117], ["O", "1a", 0.2079, 0.5892, 0.289], ["O", "1a", 0.3817, 0.0915, 0.8099], ["O", "1a", 0.6009, 0.9256, 0.2713], ["O", "1a", 0.7114, 0.376, 0.8074], ["O", "1a", 0.9366, 0.199, 0.2772]], "relaxed_in": "r²SCAN+U (U = 1.4 eV on Ti)", "starting_structure": "a calculated one from the Alexandria database"}, "values": {"mean_charges_e": {"Al": 2.59, "Ti": 2.04, "O": -1.54}, "mean_basin_volumes_Å3": {"Al": 3.2, "Ti": 8.1, "O": 12.3}}, "ground_state": {"method": "r²SCAN+U", "program": "our DFT code", "energy_above_hull_meV_per_atom": 32, "magnetic_order": "antiferromagnetic"}, "notes_on_the_results": {"notes": ["The remaining notes are on the crystal's structure and ground state.", "The crystal's relaxation began in space group R-3 with 10 atoms in the primitive cell, and didn't keep that symmetry."]}, "run_times": {"this_property": ["Our DFT code, r²SCAN+U single point with Bader charges (20 atoms, 224 k-points, spin-polarised): 69 s on 16 vCPUs (Intel Xeon)."]}}